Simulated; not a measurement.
{"formula": "SrNiRhGa2", "space_group": "I-4m2", "property": "electric field gradients and quadrupole couplings", "method": {"name": "r²SCAN", "program": "our DFT code", "known_error": "In our tests on 74 crystals, 83 quadrupole couplings of various elements lay typically 10% from the measured ones, and within 25% four times in five, though small ones can be far off."}, "notes": ["The gradients are for atoms at rest. Vzz is the tensor's principal value of largest size. A coupling is the size of eQVzz/h, for the isotope's tabulated quadrupole moment Q (Stone, IAEA, INDC(NDS)-0833, 2021).", "The gradient at Ni is less sure than the known error says. In our repeats of gradients over 0.3 × 10²¹ V/m² that passed our other checks, our DFT code's and VASP's sizes differed by over a quarter at 17 of 48 sites of Ni and 12 of 44 of Ir, against 4% of all others."], "caution": "Some of these results are doubtful; see the notes after them.", "structure": {"cell": {"a": 4.152, "c": 10.814}, "sites": [["Sr", "2a", 0, 0, 0], ["Ni", "2c", 0, 0.5, 0.25], ["Rh", "2d", 0, 0.5, 0.75], ["Ga", "4e", 0, 0, 0.3648]], "relaxed_in": "r²SCAN", "starting_structure": "a calculated one from the Alexandria database"}, "values": {"sites": {"Sr": {"Vzz_1e21_V_per_m2": -6.8, "asymmetry": 0.0, "isotope": "87Sr", "quadrupole_coupling_size_MHz": 50.2, "highest_NQR_line_MHz": 8.36}, "Ni": {"Vzz_1e21_V_per_m2": -1.04, "asymmetry": 0.0, "isotope": "61Ni", "quadrupole_coupling_size_MHz": 4.09, "highest_NQR_line_MHz": 2.04}, "Rh": {"Vzz_1e21_V_per_m2": 0.78, "asymmetry": 0.0}, "Ga": {"Vzz_1e21_V_per_m2": -2.97, "asymmetry": 0.84, "Vzz_axis": "at right angles to c", "isotope": "69Ga", "quadrupole_coupling_size_MHz": 12.3, "highest_NQR_line_MHz": 6.84}}}, "ground_state": {"method": "r²SCAN", "program": "our DFT code", "energy_above_hull_meV_per_atom": 36, "magnetic_order": "none"}, "notes_on_the_results": {"notes": ["By Löwdin's projections, Ga's p orbital along the axis of Vzz holds 0.74 electrons, and the two across it 0.78 each on average. These counts move charge from anions to cations, so they compare only between sites with like neighbours, and to about 0.03 electron. In our tests an imbalance of under 0.2 electron followed the gradient poorly.", "At Sr, Ni and Rh, a coarser mesh of k-points may change the gradient by up to a quarter, or by 0.04 × 10²¹ V/m² where it is small.", "Where the asymmetry is near 1, Vzz's sign and axis say little."]}, "run_times": {"this_property": ["Our DFT code, r²SCAN single point with electric field gradients, 2 runs (5 atoms): 29 s (1,944 k-points) and 49 s (4,608 k-points) on 4 vCPUs (AMD EPYC).", "Our DFT code, r²SCAN single point (5 atoms, 972 k-points): 26 s on 4 vCPUs (AMD EPYC).", "Together these used 6.9 vCPU-minutes."]}}